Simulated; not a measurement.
{"formula": "Ba2ZnGa4Si3", "space_group": "P-4m2", "property": "Bader charges", "method": {"name": "r²SCAN, with Bader's analysis of the density", "program": "our DFT code", "known_error": "In our tests on over 100 crystals, our DFT code's and VASP's mean charges of an element differed by 0.01 e in the median, and by about 0.3 e at most, in perchlorates, where our DFT code's match a calculation with all the electrons."}, "notes": ["Sites are numbered by element in the order of the structure's list, and are given only where an element's atoms differ by 0.05 e or more.", "A Bader charge is not an oxidation state: in a salt it's usually smaller, and in an alloy it also counts how the atoms share the space.", "Our own script averages the atoms' charges, and gives any maximum of the density on a bond between two like atoms of a non-metal or metalloid to those atoms.", "Electrons between the atoms, as in an electride, count as an atom's unless the density has a maximum there."], "structure": {"cell": {"a": 4.624, "c": 10.093}, "sites": [["Ba", "2g", 0, 0.5, 0.2462], ["Zn", "1a", 0, 0, 0], ["Ga", "1c", 0.5, 0.5, 0.5], ["Ga", "1d", 0, 0, 0.5], ["Ga", "2g", 0, 0.5, 0.8756], ["Si", "1b", 0.5, 0.5, 0], ["Si", "2g", 0, 0.5, 0.6212]], "relaxed_in": "r²SCAN", "starting_structure": "a calculated one from the Alexandria database"}, "values": {"mean_charges_e": {"Ba": 1.23, "Zn": -0.19, "Ga": -0.11, "Si": -0.61}, "charges_of_unlike_sites_e": {"Ga1": -0.01, "Ga2": 0.0, "Ga3": -0.21, "Si1": -0.54, "Si2": -0.65}, "mean_basin_volumes_Å3": {"Ba": 25.2, "Zn": 18.6, "Ga": 19.4, "Si": 23.0}}, "ground_state": {"method": "r²SCAN", "program": "our DFT code", "energy_above_hull_meV_per_atom": 81, "magnetic_order": "none"}, "run_times": {"this_property": ["Our DFT code, r²SCAN single point with Bader charges (10 atoms, 432 k-points): 49 s on 4 vCPUs (Intel Xeon)."]}}